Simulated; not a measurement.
{"formula": "NaH3F4", "space_group": "R-3c", "property": "electric field gradients and quadrupole couplings", "method": {"name": "r²SCAN", "program": "dft", "known_error": "In our tests on 74 crystals, 83 quadrupole couplings of various elements lay typically 10% from the measured ones, and within 25% four times in five, though small ones can be far off."}, "notes": ["The gradients are for atoms at rest. Vzz is the tensor's principal value of largest size. A coupling is the size of eQVzz/h, for the isotope's tabulated quadrupole moment Q (Stone, IAEA, INDC(NDS)-0833, 2021). A site's number counts its element's sites in the structure's order.", "Our tests had no ²H.", "The remaining notes are on the crystal's structure and ground state.", "The gap of a halide in r²SCAN is typically 25 to 35% too narrow, by our tests."], "caution": "The crystal's structure or ground state is in some doubt; see the notes after the results.", "structure": {"cell": {"a": 6.438, "c": 13.191}, "sites": [["Na", "6b", 0, 0, 0], ["H", "18e", 0.2116, 0, 0.25], ["F", "6a", 0, 0, 0.25], ["F", "18e", 0.3663, 0, 0.25]], "relaxed_in": "r²SCAN", "starting_structure": "a guess, made by putting other elements into another crystal's structure, and relaxing or resizing it with learned potentials"}, "values": {"sites": {"Na": {"Vzz_1e21_V_per_m2": 0.66, "asymmetry": 0.0, "Vzz_axis": "along c", "isotope": "23Na", "quadrupole_coupling_size_MHz": 1.65, "highest_NQR_line_MHz": 0.827}, "H": {"Vzz_1e21_V_per_m2": 2.12, "asymmetry": 0.05, "isotope": "2H", "quadrupole_coupling_size_MHz": 0.146, "highest_NQR_line_MHz": 0.112}, "F1": {"Vzz_1e21_V_per_m2": -8.81, "asymmetry": 0.0}, "F2": {"Vzz_1e21_V_per_m2": 17.1, "asymmetry": 0.15}}}, "ground_state": {"method": "r²SCAN", "program": "dft", "energy_above_hull_meV_per_atom": 0, "magnetic_order": "none"}, "notes_on_the_results": {"notes": ["The remaining notes are on the crystal's structure and ground state.", "The crystal's relaxation moved far from the starting structure."]}, "run_times": {"this_property": ["r²SCAN single point with electric field gradients (16 atoms, 7×7×7 k-mesh): 11 s on 4 vCPUs (Intel Xeon)."]}}